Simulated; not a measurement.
{"formula": "Pd4Cu3Al2", "space_group": "P-3m1", "property": "orbital make-up of the electronic states", "method": {"name": "r²SCAN, with Löwdin's projections of the states", "program": "our DFT code", "known_error": "In our tests on 61 crystals, our DFT code and VASP agreed within 0.05 eV on a centre and 1 point on a share nine times in ten, but another choice of orbitals often changes a share by 10 to 60% of itself, and typically moves a centre by 0.1 eV, or by 0.3 for an early metal's d and 0.7 for a metal's p."}, "notes": ["Our DFT code projects the states on free atoms' orbitals, made orthogonal by Löwdin's method, and our own script averages over energy, so counts and shares are approximate.", "A shell's centre is the mean energy of the middle 80% of its filled states, over all its element's atoms, and its marks are the means around their 10% and 90% points. Its count includes its share of the bonds, so a formally empty shell has one too.", "Energies are from the Fermi level, and states are counted down to −12 eV, or −17 for Al 3p. A shell may have gaps between its marks, so its centre is a mean and needn't be a level. Weight in a distant band can pull a mark far out, and the centre too.", "Densities of states are of both spins, and are converged to about 5%, except beside narrow peaks and in dips. Those at the Fermi level are averaged over about 0.1 eV, so beside a steep edge they take in its tail.", "The rest of the states lies in shells that aren't named, such as most elements' outer s, or in no orbital, as between the atoms. Most metals' empty p shells aren't projected on, so their neighbours' counts and shares take in part of that weight."], "structure": {"cell": {"a": 4.195, "c": 7.898}, "sites": [["Pd", "2c", 0, 0, 0.3243], ["Pd", "2d", "1/3", "2/3", 0.1112], ["Cu", "1a", 0, 0, 0], ["Cu", "2d", "1/3", "2/3", 0.4598], ["Al", "2d", "1/3", "2/3", 0.7779]], "relaxed_in": "r²SCAN", "starting_structure": "a calculated one from the Alexandria database"}, "values": {"filled_shells": {"Pd 4d": {"electrons_per_atom": 9.4, "centre_eV": -3.58, "lower_mark_eV": -5.5, "upper_mark_eV": -1.6}, "Cu 3d": {"electrons_per_atom": 9.8, "centre_eV": -2.73, "lower_mark_eV": -4.4, "upper_mark_eV": -1.7}, "Al 3p": {"electrons_per_atom": 2.2, "centre_eV": -4.09, "lower_mark_eV": -6.6, "upper_mark_eV": -0.7}}, "states_at_the_fermi_level_per_eV_per_atom": 0.19, "mean_states_per_eV_per_atom_in_ranges_from_the_fermi_level": {"−1.5 to 0 eV": 0.45, "−0.3 to 0 eV": 0.21, "0 to 0.3 eV": 0.22, "0 to 1.5 eV": 0.3}, "shares_at_the_fermi_level_percent": {"Al 3p": 32, "Pd 4d": 27, "Cu 3d": 14, "the rest": 28}, "states_at_the_fermi_level_per_eV_per_atom_of_its_element": {"Pd 4d": 0.11, "Cu 3d": 0.077, "Al 3p": 0.27}}, "ground_state": {"method": "r²SCAN", "program": "our DFT code", "energy_above_hull_meV_per_atom": 30, "magnetic_order": "none"}, "notes_on_the_results": {"notes": ["Within 1.5 eV of the Fermi level the density of states, per eV and atom and averaged over about 0.1 eV, is highest (1.74) at the lower end of that range. Within 1.5 eV of the Fermi level it is lowest (0.19) at the Fermi level."]}, "run_times": {"this_property": ["Our DFT code, r²SCAN single point with density of states (9 atoms, 500 k-points, 2,916-point k-mesh for the density of states): 15 s on 16 vCPUs (AMD EPYC)."]}}